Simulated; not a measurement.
{"material": "amorphous As₂₁Ge₇Se₇₂", "family": "chalcogenide glasses", "design": {"Ge": 7, "As": 21, "Sb": 0, "Si": 0, "Ga": 0, "chalcogens": {"Se": 100}}, "nominal_atomic_percent": {"As": 21, "Ge": 7, "Se": 72.0}, "method": "A learned potential (a NEP fitted to r²SCAN-D3) cooled 16 melts of about 400 atoms from 1400 K at 0.5 K/ps in LAMMPS. The melts were cooled under 0.1 GPa, which was then released. The densities and neighbours are the potential's, at 300 K, over the 16 that stayed amorphous. The mean coordination counts an atom's neighbours, which lie within 1.18 times the sum of the covalent radii. The neighbours are counted in the same way. The rest are means over small cells, which the potential quenched faster. r²SCAN-D3 in the DFT code relaxed the atoms without spin, in a cell whose volume the potential had set, and HSE06 was run on the result. A gap lies between a cell's highest filled and lowest empty levels at Γ. The gap without tail states leaves about four orbitals per hundred atoms out of each band. The formation energy is from the elements' crystals, with no correction. The quench is many orders of magnitude faster than any real melt's, and the glass has no hydrogen or pores, so a deposited film may be denser or lighter. This composition may crystallise or unmix when it is really melted. In tests r²SCAN-D3 lowered the potential's resting cells by 20 to 75 meV/atom, so the potential's structures are approximate.", "check_against_measurements": {"summary": "This method's density was compared with 44 bulk chalcogenide glasses. It was 5% low on average and 12% low at worst, and a change between any two was off by 4.4% (root mean square). Between like glasses of one series it did no better than keeping the volume of an atom constant. The error follows the composition, for a reason that is unchecked. Ge–As–Se glasses with at most 25% Ge and at least 60% Se were 6 to 10% too light and GeS₂ 12%, while selenides with 33 to 40% Ge were within 2%, glasses with Ga within about 3%, and tellurides 0 to 5% too light. The number density is the same quantity over the known mean mass, so it has the same errors. No deposited film was compared, and nor was any gap, formation energy or coordination number.", "properties": {"density": {"bar": "met", "least_change_taken_as_resolved": "13%"}, "number density": {"bar": "met", "least_change_taken_as_resolved": "13%"}}}, "density_g_per_cm3": {"mean": 4.144, "standard_error": 0.008}, "atoms_per_nm3": {"mean": 32.124, "standard_error": 0.06}, "mean_coordination": {"mean": 2.354, "standard_error": 0.001}, "formation_energy_ev_per_atom": {"mean": -0.036, "standard_error": 0.004}, "r2scan_gap_ev": {"mean": 1.064, "standard_error": 0.109}, "r2scan_gap_without_tail_states_ev": {"mean": 1.703, "standard_error": 0.036}, "hse06_gap_ev": {"mean": 1.546, "standard_error": 0.138}, "hse06_gap_without_tail_states_ev": {"mean": 2.264, "standard_error": 0.045}, "each_glass_density_g_per_cm3": [4.17, 4.168, 4.117, 4.138, 4.174, 4.126, 4.161, 4.148, 4.074, 4.13, 4.119, 4.154, 4.148, 4.21, 4.144, 4.116], "neighbours": {"As": {"As": {"number": 0.013, "distance_angstrom": 2.483}, "Ge": {"number": 0.001, "distance_angstrom": 2.412}, "Se": {"number": 3.005, "distance_angstrom": 2.437}}, "Ge": {"As": {"number": 0.004, "distance_angstrom": 2.412}, "Se": {"number": 3.996, "distance_angstrom": 2.384}}, "Se": {"As": {"number": 0.877, "distance_angstrom": 2.437}, "Ge": {"number": 0.388, "distance_angstrom": 2.384}, "Se": {"number": 0.734, "distance_angstrom": 2.362}}}, "small_cells": {"asked": 6, "relaxed": 6, "with_hse06": 6, "whose_relaxation_ended_early": 0, "with_crystalline_order": 0}, "run_times": ["a learned potential's quench at 0.5 K/ps in LAMMPS, 4 melts to a run, 4 runs (400 atoms): 6,294 to 6,357 s each on 4 vCPUs (AMD EPYC).", "a learned potential's quench of 6 small cells in LAMMPS (79 atoms): 157 s on 4 vCPUs (Intel Xeon).", "r²SCAN-D3 relaxation, 6 runs (78 to 82 atoms): 157 to 666 s each on 16 vCPUs (AMD EPYC, Intel Xeon).", "r²SCAN-D3 single point, 6 runs (78 to 82 atoms): 8 to 12 s each on 16 vCPUs (AMD EPYC).", "HSE06 single point, 6 runs (78 to 82 atoms): 26 to 40 s each on 16 vCPUs (AMD EPYC)."]}